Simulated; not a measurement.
{"formula": "CaAgTeF", "space_group": "P4/nmm", "property": "refractive index and optical absorption", "method": {"name": "r²SCAN by independent particles, moved to HSE06's gap, without excitons, local fields, phonons or spin–orbit coupling", "program": "dft", "known_error": "In our tests on 54 crystals with direct gaps over 1.2 eV, it missed the refractive index measured below the gap by 3% on average, while Abbe numbers were about a quarter too high, and absorption near the edge was often only half the measured."}, "notes": ["If p, d or f levels of Te form a band edge, spin–orbit coupling mixes them, which can shrink the spread between polarisations.", "The onsets share the error of HSE06's gap. In our tests on 80 compounds of Cu or Ag, HSE06 missed the measured gap by 0.35 eV on average, and was usually too narrow.", "The remaining notes are on the crystal's structure and ground state.", "r²SCAN puts Cu's and Ag's filled d levels too high, so such a compound's gap is typically 0.6 to 1.1 eV too narrow, and can close.", "With spin–orbit coupling a gap in r²SCAN is usually too narrow, so it needn't be nearer the real one than the gap without."], "caution": "Some of these results are doubtful; see the notes after them.", "values": {"refractive_index_at_long_wavelengths": 2.55, "electronic_permittivity": 6.49, "refractive_index_at_589_nm": 2.81, "refractive_index_at_589_nm_by_polarisation": {"across c": 2.83, "along c": 2.78}, "birefringence_at_long_wavelengths": 0.033, "birefringence_at_589_nm": 0.055, "abbe_number": null, "onset_of_direct_absorption_at_1_per_μm_eV": 2.22, "onset_above_band_gap_eV": 0.05, "onset_of_direct_absorption_at_10_per_μm_eV": 2.95, "direct_absorption_at_589_nm_per_μm": 0, "efficiency_of_an_ideal_solar_cell_0.5_μm_thick_by_direct_absorption_percent": 17.0}, "structure": {"origin_choice": 2, "cell": {"a": 4.147, "c": 9.682}, "sites": [["Ag", "2a", 0.75, 0.25, 0], ["Ca", "2c", 0.25, 0.25, 0.375], ["Te", "2c", 0.25, 0.25, 0.79], ["F", "2b", 0.75, 0.25, 0.5]], "relaxed_in": "r²SCAN", "starting_structure": "a calculated one from the Alexandria database"}, "ground_state": {"method": "r²SCAN", "program": "dft", "energy_above_hull_meV_per_atom": 38, "magnetic_order": "none"}, "notes_on_the_results": {"notes": ["Every transition is moved up by 0.34 eV, which makes the least direct gap 2.18 eV, as in HSE06. That is also its band gap, to within 0.02 eV.", "The transition across r²SCAN's least direct gap, at Γ, is allowed: its Kane energy 2|p|²/m is 3.50 eV, as a mean over polarisations (5.2 across c and 0.00 along c). That is summed over the 2 transitions within about 0.03 eV of the lowest.", "Some polarisation reaches 1 per μm at 2.20 eV, and at 3.12 eV all of them do, a spread of 0.91 eV. By axis, it is first reached at 2.20 eV across c and 3.12 eV along c.", "Up to 9 eV, the mean ε₂, smoothed by 0.1 eV, has peaks of 2.8 at 3.1 eV, 16 at 4.5 eV and 17 at 5.0 eV.", "The mean index rises by 0.2232 from 656 to 486 nm, for an Abbe number of 8.1, which doesn't count, since the crystal absorbs at or near those wavelengths.", "Sunlight (AM1.5G) offers 11.1 mA/cm² above the band gap of 2.17 eV, of which a film 500 nm thick on a mirror, with no reflection at its front, absorbs 9.9. With only the radiative loss of a perfect absorber with that gap, a film's efficiency would be 17.0%.", "Spin–orbit coupling, which is left out, narrows the least direct gap by 0.23 eV, and may move the onsets by as much. The absorption at 589 nm could then be much stronger."]}, "run_times": {"this_property": ["HSE06 single point with band energies (8 atoms, 64 k-points, bands at 1 k-point): 16 s on 16 vCPUs (AMD EPYC).", "r²SCAN single point with independent-particle optics, 2 runs (8 atoms, 100 k-points): 9 s (1 k-point for the optics, 24 empty bands) and 97 s (43 empty bands, k·p interpolation between the k-points) on 4 vCPUs (AMD EPYC).", "Together these used 11 vCPU-minutes."]}}